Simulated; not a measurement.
{"formula": "Ca2CuO2Cl2", "space_group": "I4/mmm", "property": "band gap", "method": {"name": "HSE06, without phonons or spin–orbit coupling", "program": "dft", "known_error": "In our tests on nine magnetic oxides of copper, HSE06's gap was always wider than the measured one, by 1.4 eV on average."}, "notes": ["Whether the gap is direct is judged in the zone of the magnetic cell, which is twice as large as the crystal's primitive cell and folds its bands.", "Excitations within a partly filled d shell can absorb light far below this gap.", "The remaining notes are on the crystal's structure and ground state.", "r²SCAN can choose the wrong magnetic order, or give one to a crystal that really has none."], "structure": {"cell": {"a": 3.843, "c": 15.279}, "sites": [["Ca", "4e", 0, 0, 0.3978], ["Cu", "2a", 0, 0, 0], ["O", "4c", 0, 0.5, 0], ["Cl", "4e", 0, 0, 0.1804]], "relaxed_in": "r²SCAN", "starting_structure": "a measured one from the Crystallography Open Database"}, "values": {"band_gap_eV": 3.05, "gap_type": "indirect", "least_direct_gap_eV": 3.74, "sizes_of_the_largest_moments_within_atomic_spheres_μB": {"Cu": 0.67}}, "measured": ["The measured band gap is 2 eV, at 77 K, by scanning tunnelling spectroscopy, on a single crystal, taken here to be of the form with space group I4/mmm (Ruan et al., arXiv:1701.04190, 2017).", "The measured optical gap is 2.1 eV, for light polarised in the basal plane, the peak of the charge-transfer absorption, not its onset, at room temperature, from optical reflectivity, on a single crystal, taken here to be of the form with space group I4/mmm (Waku et al., arXiv:cond-mat/0408423, 2004).", "A measured gap includes the effects of vibrations and of spin–orbit coupling, which usually narrow it, and an optical one is lower again by the exciton's binding. Where the gap is indirect, a value that isn't said to be direct or indirect may be the lowest direct gap.", "A measured optical gap includes the effect of vibrations, which usually narrow it, by as much as 1 eV in the widest gaps. The exciton's binding lowers it too, and only some calculations include that. It can lie above a calculated one where the gap is indirect or forbidden, or where it is read from a Tauc plot, which depends on the kind of transition that is assumed.", "Measured: band gap 2.0 eV (single crystal, 77 K, scanning tunnelling spectroscopy).", "Measured: ordered moment 0.25 μB (for Cu, neutron diffraction)."], "ground_state": {"method": "r²SCAN", "program": "dft", "energy_above_hull_meV_per_atom": 0, "band_gap_eV": 0.72, "magnetic_order": "antiferromagnetic"}, "run_times": {"this_property": ["HSE06 single point with band energies (14 atoms, 36 k-points, bands at 6 k-points, spin-polarised): 27 s on 16 vCPUs (AMD EPYC)."]}}